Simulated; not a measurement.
{"formula": "MgZn3S4", "space_group": "I-42m", "property": "Raman spectrum", "method": {"name": "harmonic modes at Γ, from force constants, Born charges and Raman tensors by perturbation theory in r²SCAN, with Placzek's formula for a powder's areas at 532 nm and 300 K, off resonance", "program": "The DFT code, with our own scripts for the modes, their symmetries and their areas", "known_error": "In our tests on 40 insulators, half of 110 measured Raman lines were met within 1.4%, and nine in ten within 7%; the line of largest area was the one that is measured strongest in 8 of 10 crystals (whose spectra we took from memory), and no efficiency was set against a measured one."}, "notes": ["Strongest means of largest area. Widths aren't calculated, and a narrow line may stand taller.", "Only a few kinds of bond are examined in naming a mode's motion, so it may also stretch others.", "Stability away from Γ wasn't calculated.", "The remaining notes are on the crystal's structure and ground state.", "The gap in r²SCAN is typically 20 to 30% too narrow, by our tests."], "caution": "Some of these results are doubtful; see the notes after them.", "structure": {"cell": {"a": 5.459, "c": 10.907}, "sites": [["Mg", "2a", 0, 0, 0], ["Zn", "2b", 0, 0, 0.5], ["Zn", "4d", 0, 0.5, 0.25], ["S", "8i", 0.2423, 0.2423, 0.3718]], "relaxed_in": "r²SCAN", "starting_structure": "a calculated one from the Alexandria database"}, "values": {"lines_allowed_by_symmetry": 14, "strongest_line_cm-1": 130, "strongest_line_percent_of_area": 34, "strongest_line_efficiency_1e-9_per_cm_per_sr": 19, "total_efficiency_1e-9_per_cm_per_sr": 56, "lines": [{"frequency_cm-1": 97, "symmetry": "E", "area_percent_of_strongest": 21, "kinetic_energy_and_motion": "Zn 76%, S 19%"}, {"frequency_cm-1": 102, "symmetry": "B1", "area_percent_of_strongest": "<1", "kinetic_energy_and_motion": "Zn 89%"}, {"frequency_cm-1": 125, "symmetry": "B2", "area_percent_of_strongest": 33, "kinetic_energy_and_motion": "Zn 56%, S 22%, Mg 22%"}, {"frequency_cm-1": 130, "symmetry": "E", "area_percent_of_strongest": 100, "kinetic_energy_and_motion": "Zn 65%, S 23%"}, {"frequency_cm-1": 212, "symmetry": "E", "area_percent_of_strongest": 54, "kinetic_energy_and_motion": "Zn 64%, S 18%, Mg 18%"}, {"frequency_cm-1": 232, "symmetry": "B2", "area_percent_of_strongest": 23, "kinetic_energy_and_motion": "Zn 66%, S 21%"}, {"frequency_cm-1": 276, "symmetry": "E", "area_percent_of_strongest": 3, "kinetic_energy_and_motion": "S 72%, Zn 25%; stretches Zn–S"}, {"frequency_cm-1": 292, "symmetry": "A1", "area_percent_of_strongest": 9, "kinetic_energy_and_motion": "S 100%"}, {"frequency_cm-1": 293, "symmetry": "B2", "area_percent_of_strongest": "<1", "kinetic_energy_and_motion": "S 64%, Zn 21%; stretches Zn–S"}, {"frequency_cm-1": 306, "symmetry": "E", "area_percent_of_strongest": "<1", "kinetic_energy_and_motion": "S 86%; stretches Zn–S"}, {"frequency_cm-1": 319, "symmetry": "A1", "area_percent_of_strongest": 13, "kinetic_energy_and_motion": "S 100%; stretches Zn–S"}, {"frequency_cm-1": 320, "symmetry": "B1", "area_percent_of_strongest": 32, "kinetic_energy_and_motion": "S 89%; stretches Zn–S"}, {"frequency_cm-1": 353, "symmetry": "E", "area_percent_of_strongest": "<1", "kinetic_energy_and_motion": "Mg 55%, S 45%; stretches Mg–S"}, {"frequency_cm-1": 369, "symmetry": "B2", "area_percent_of_strongest": "<1", "kinetic_energy_and_motion": "S 56%, Mg 44%; stretches Mg–S"}], "optical_modes_by_where_symmetry_allows_them": {"Raman": "2A1 + 2B1", "Raman and infrared": "4B2 + 6E", "neither Raman nor infrared": "A2"}, "mean_electronic_permittivity": 4.95}, "ground_state": {"method": "r²SCAN", "program": "dft", "energy_above_hull_meV_per_atom": 17, "magnetic_order": "none"}, "notes_on_the_results": {"notes": ["For the three strongest lines, the sites with at least 15% of the kinetic energy are: Zn2 (60%) and S (23%) in the E line at 130 cm⁻¹; Zn2 (36%), Zn1 (28%), S (18%) and Mg (18%) in the E line at 212 cm⁻¹; Zn1 (54%), S (22%) and Mg (22%) in the B2 line at 125 cm⁻¹. An element's sites are numbered in the structure's order.", "With a least direct gap of only 3.00 eV in r²SCAN, the Raman strengths are rough, and in our test a gap of 1.2 eV gave ZnO the wrong strongest line. They grow fast as a gap narrows, so any error in the gap shows in them, and a laser of 2.33 eV that is near the real gap, or above it, gives other strengths, by resonance.", "Polar modes are given at their transverse frequencies, with only the Raman area that is scattered within about 15 cm⁻¹ of those. Their longitudinal and oblique waves scatter at other frequencies, up to 395 cm⁻¹, and are left out of the lines, the total and the shares."]}, "run_times": {"this_property": ["r²SCAN DFPT Γ-point phonons, permittivity and Born charges with their ground state (8 atoms, 5×5×5 k-mesh, further k-points of its own for the field's response): 21 s on 16 vCPUs (AMD EPYC).", "r²SCAN DFPT Raman tensors and χ⁽²⁾ with their ground state (8 atoms, 5×5×5 k-mesh, further k-points of its own for the field's response): 59 s on 16 vCPUs (AMD EPYC).", "Together these used 21 vCPU-minutes."]}}